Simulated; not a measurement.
{"formula": "Na2MnGe2Se6", "space_group": "I4/mcm", "property": "the gap and the moments in HISS, a hybrid with two range separations", "method": {"name": "a middle-range hybrid, starting from the crystal as relaxed in r²SCAN+rVV10", "program": "dft", "run_in": "HISS", "in_general": "HISS has exact exchange only at middle range (Lucero et al., 2012). Spin–orbit coupling and zero-point motion are left out. Allowing for those, in our tests it usually beat HSE06 in main-group semiconductors above 1.5 eV (tetrahedral ones mostly within 0.3), copper and silver halides, and wide-gap ionic crystals, though there it stays too narrow. Narrower gaps were too wide, and transition-metal oxides' by up to 3 eV. The DFT code gives the levels and the moments, and our own scripts find the band edges among them.", "caveats": ["The authors of HISS fitted its three parameters partly to the band gaps of a small set of solids, and this crystal may have been among them."]}, "notes": ["The DFT code calculated the crystal as relaxed in r²SCAN+rVV10, with no atom moved and in its magnetic order, in HISS, which has exact exchange only at middle range, on PBE: at most 36%, where two electrons are 0.8 Å apart, and none where they meet or are far apart."], "values": {"band_gap_by_HISS_in_eV": 2.74, "excess_of_the_least_direct_gap_over_the_band_gap_by_HISS_in_eV": 0.05}, "structure": {"cell": {"a": 7.745, "c": 18.98}, "sites": [["Na", "8f", 0, 0, 0.1116], ["Mn", "4b", 0, 0.5, 0.25], ["Ge", "8g", 0, 0.5, 0.0848], ["Se", "8h", 0.1639, 0.6639, 0], ["Se", "16l", 0.1712, 0.6712, 0.3411]], "relaxed_in": "r²SCAN+rVV10", "starting_structure": "a measured one from the Crystallography Open Database"}, "notes_on_the_results": {"notes": ["Band gap (HISS): 2.74 eV, indirect. The least direct gap is 2.79 eV. That is in the zone of the magnetic cell, which is twice as large as the crystal's primitive cell and folds its bands. r²SCAN+rVV10's own gap is 1.57 eV, and its least direct gap is 1.60 eV.", "Moments in HISS: Mn 4.44 (4.29 before) μB, with a net moment of 0.00 μB per formula unit."]}, "run_times": {"this_calculation": ["HISS single point with band energies (44 atoms, 9 k-points, bands at 2 k-points, spin-polarised): 13 min on 32 vCPUs (Intel Xeon)."]}}